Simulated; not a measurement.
{"formula": "SrFeIrO5", "space_group": "P-1", "property": "Mössbauer parameters", "of": {"nucleus": "193Ir"}, "method": {"name": "r²SCAN", "program": "dft", "known_error": "These runs use the DFT code's usual PAW data, as the ground state did."}, "notes": ["The hyperfine field rests on the calculated magnetic order, leaves out its orbital and dipolar parts, which can be as large, and isn't given as a value. It has hardly been tested at this nucleus, and may be several times off.", "Spin–orbit coupling is left out, which can move the gradients at and beside Ir. In our tests it moved some heavy elements' by next to nothing, and Bi's in Bi₂Se₃ by over half.", "The gradients are those of the magnetic state, whose order, uneven filling of the orbitals or slight distortion can give a site a gradient or an asymmetry that the structure's symmetry forbids.", "The gradient at Ir depends on how its open d shell is filled, which spin–orbit coupling, left out here, can change. In our tests on four salts of Fe with nearly degenerate d orbitals, the splittings were mostly 1.6 to 3 times too large.", "Where the asymmetry is near 1, the signs and Vzz's axis say little.", "The remaining notes are on the crystal's structure and ground state.", "The magnetic orders were compared without spin–orbit coupling, which is strong on Ir, and can change which is lowest.", "r²SCAN+U can choose the wrong magnetic order, or give one to a crystal that really has none."], "caution": "The crystal's structure or ground state is in some doubt; see the notes after the results.", "values": {"sites": {"Ir1": {"isomer_shift_mm_per_s": -0.27, "quadrupole_splitting_mm_per_s": 4.12, "Vzz_1e21_V_per_m2": 24.2, "asymmetry": 0.82, "Vzz_axis": "at 12° to its shortest bond (to O)", "contact_hyperfine_field_T": null}, "Ir2": {"isomer_shift_mm_per_s": -0.11, "quadrupole_splitting_mm_per_s": 4.4, "Vzz_1e21_V_per_m2": 24.7, "asymmetry": 1.0, "contact_hyperfine_field_T": null}}, "mean_isomer_shift_mm_per_s": -0.19}, "structure": {"cell": {"a": 5.641, "b": 5.887, "c": 7.276, "alpha": 106.31, "beta": 100.65, "gamma": 108.7}, "sites": [["Sr", "2i", 0.3462, 0.6794, 0.2176], ["Fe", "2i", 0.3069, 0.6813, 0.7291], ["Ir", "1a", 0, 0, 0], ["Ir", "1b", 0, 0, 0.5], ["O", "2i", 0.0635, 0.9176, 0.2401], ["O", "2i", 0.0806, 0.692, 0.8846], ["O", "2i", 0.2534, 0.3444, 0.579], ["O", "2i", 0.2852, 0.8807, 0.5755], ["O", "2i", 0.3678, 0.2235, 0.0741]], "relaxed_in": "r²SCAN+U (U = 2.5 eV on Fe)", "starting_structure": "a calculated one from the Alexandria database"}, "ground_state": {"method": "r²SCAN+U", "program": "dft", "energy_above_hull_meV_per_atom": 33, "magnetic_order": "antiferromagnetic"}, "notes_on_the_results": {"notes": ["The parameters are for atoms at rest. Velocities are for the γ ray of 73 keV. They are calculated without the U, on the structure and in the magnetic order that r²SCAN+U gave. The splitting has the sign of eQVzz, for the ground level's tabulated quadrupole moment Q of +751 mb (Stone, IAEA, INDC(NDS)-0833, 2021). A site's number counts its element's sites in the structure's order.", "At Ir1 the calculation gives a contact hyperfine field of size 1.9 T.", "At Ir2 the asymmetry is so near 1 that the quadrupole splitting and Vzz have no sign.", "At Ir2 the calculation gives a contact hyperfine field of size 71.1 T.", "By Löwdin's projections in the DFT code, Ir1's d orbitals hold 6.78 electrons, and dxy + dx²−y² − (dxz + dyz)/2 − dz² is +0.38, with z along the axis of Vzz; Ir2's d orbitals hold 6.74 electrons, and dxy + dx²−y² − (dxz + dyz)/2 − dz² is −0.24, with z along the axis of Vzz. These counts move charge from anions to cations, so they compare only between sites with like neighbours, and to about 0.03 electron. A positive imbalance makes Vzz more positive, but uneven p orbitals, which aren't counted, often outweigh it.", "The isomer shift is against Ir metal, from the density at the nucleus by a straight line that is fitted to the measured shifts of 7 sites. So few sites make the known error itself unsure, and five of them are complex ions, which we calculated in salts of our own choice.", "The remaining notes are on the crystal's structure and ground state.", "The crystal's relaxation began in space group C2/c with 16 atoms in the primitive cell, and didn't keep that symmetry.", "The electrons with a U may settle in several states, and this is the lowest that a search found in this cell.", "The crystal has moments on Ir, which has no U, and in our tests on such compounds so narrow a gap in r²SCAN+U was typically a seventh of HSE06's.", "We don't give the band gap with spin–orbit coupling, which is in doubt."]}, "run_times": {"this_property": ["r²SCAN single point with electric field gradients (32 atoms, 280 k-points, spin-polarised): 6.2 min on 16 vCPUs (Intel Xeon).", "r²SCAN single point with electric field gradients on a coarser k-mesh as a check (32 atoms, 144 k-points, spin-polarised): 70 s on 16 vCPUs (Intel Xeon).", "r²SCAN single point, 3 runs (32 atoms, spin-polarised): from 48 s (24 k-points) to 6.8 min (240 k-points) on 16 vCPUs (AMD EPYC), summing to 12 min.", "Together these used 5.1 vCPU-hours."]}}